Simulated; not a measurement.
{"formula": "AlCrUO6", "space_group": "P-31c", "property": "orbital make-up of the electronic states", "method": {"name": "r²SCAN+U (U = 1 eV on Cr and 1 eV on uranium), with Löwdin's projections of the states", "program": "dft", "known_error": "We haven't tested it with a U on an f shell, and without a U another choice of orbitals often changes a share by 10 to 60% of itself, and typically moves a centre by 0.1 eV, or by 0.3 for an early metal's d and 0.7 for a metal's p."}, "notes": ["The DFT code projects the states on free atoms' orbitals, made orthogonal by Löwdin's method, and our own script averages over energy, so counts and shares are approximate.", "A shell's centre is the mean energy of the middle 80% of its filled states, over all its element's atoms, and its marks are the means around their 10% and 90% points. Its count includes its share of the bonds, so a formally empty shell has one too.", "What a shell has below the lowest energy that is counted, as in the 2s bands of N, O and F, is left out, so its count can be short.", "Energies are from the valence-band top, and states are counted down to −12 eV. A shell may have gaps between its marks, so its centre is a mean and needn't be a level. Weight in a distant band can pull a mark far out, and the centre too.", "The U lowers the filled states of the shell that it acts on and raises the empty ones, so these figures depend on its size.", "In reality the 5f states of U are much changed by spin–orbit coupling and by correlation, which are left out, so their figures are only a rough guide.", "The shares of the highest filled and the lowest empty state are means over any states that are degenerate with them. Those within 0.3 eV can differ, since a flatter band nearby can outweigh that state.", "The rest of the states lies in shells that aren't named, such as most elements' outer s, or in no orbital, as between the atoms. Most metals' empty p shells aren't projected on, so their neighbours' counts and shares take in part of that weight.", "The d shell of U is wide enough to take in part of the neighbours' states, so its weight in the filled states can be too high.", "The remaining notes are on the crystal's structure and ground state.", "In our tests on oxides, the gap in r²SCAN with a U missed measured ones by 0.5 eV on average, and was about as often too wide as too narrow.", "With spin–orbit coupling a gap in r²SCAN+U is usually too narrow, so it needn't be nearer the real one than the gap without.", "r²SCAN+U can choose the wrong magnetic order, or give one to a crystal that really has none."], "values": {"filled_shells": {"Al 3p": {"electrons_per_atom": 0.6, "centre_eV": -4.74, "lower_mark_eV": -5.9, "upper_mark_eV": -2.3}, "Cr 3d": {"electrons_per_atom": 4.1, "centre_eV": -2.2, "lower_mark_eV": -5.3, "upper_mark_eV": -0.2}, "U 6d": {"electrons_per_atom": 1.6, "centre_eV": -4.44, "lower_mark_eV": -6.0, "upper_mark_eV": -2.0}, "U 5f": {"electrons_per_atom": 2.3, "centre_eV": -2.85, "lower_mark_eV": -4.7, "upper_mark_eV": -1.1}, "O 2p": {"electrons_per_atom": 4.8, "centre_eV": -3.29, "lower_mark_eV": -5.5, "upper_mark_eV": -1.4}}, "shares_within_0.3_eV_of_the_valence_band_top_percent": {"Cr 3d": 53, "O 2p": 38, "U 5f": 5, "U 6d": 1, "the rest": 3}, "shares_within_0.3_eV_of_the_conduction_band_bottom_percent": {"U 5f": 98, "O 2p": 1, "the rest": 1}, "shares_of_the_highest_filled_state_percent": {"Cr 3d": 50, "O 2p": 41, "U 5f": 4, "U 6d": 2, "the rest": 3}, "shares_of_the_lowest_empty_state_percent": {"U 5f": 99, "O 2p": 1, "the rest": 1}, "other_spins_edge_below_the_valence_band_top_eV": 0.79, "other_spins_edge_above_the_conduction_band_bottom_eV": 0.09, "top_and_bottom_have_opposite_spins": false}, "structure": {"cell": {"a": 4.941, "c": 9.186}, "sites": [["Al", "2c", "1/3", "2/3", 0.25], ["Cr", "2d", "2/3", "1/3", 0.25], ["U", "2b", 0, 0, 0], ["O", "12i", 0.0106, 0.3498, 0.1348]], "relaxed_in": "r²SCAN+U (U = 1 eV on Cr and 1 eV on uranium)", "starting_structure": "a calculated one from the Alexandria database"}, "ground_state": {"method": "r²SCAN+U", "program": "dft", "energy_above_hull_meV_per_atom": 12, "magnetic_order": "ferromagnetic"}, "run_times": {"this_property": ["r²SCAN+U single point with density of states (18 atoms, 108 k-points, 1,014-point k-mesh for the density of states, spin-polarised): 51 s on 16 vCPUs (Intel Xeon)."]}}